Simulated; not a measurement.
{"formula": "BaGe(PO4)2", "space_group": "C2/m", "property": "spin–orbit splittings at the band edges", "method": {"name": "r²SCAN with spin–orbit coupling", "program": "dft", "known_error": "In our tests on 11 semiconductors with no atom heavier than tellurium, r²SCAN's split-off energies were typically 5% under the measured ones (in Carrier and Wei, arXiv:cond-mat/0403409), while its gaps are usually too narrow, and its spin splittings have had only one test against measurement (Sakano et al., arXiv:1205.3005)."}, "notes": ["The bands, and so the gap, were made self-consistent with spin–orbit coupling, with no atom moved.", "The crystal has an inversion, which with time reversal keeps every level twofold, so no band's spins are split.", "Coordinates of k are in the reciprocal axes of the conventional cell.", "The remaining notes are on the crystal's structure and ground state.", "The gap in r²SCAN is typically 20 to 30% too narrow, by our tests."], "values": {"r²SCAN_gap_without_the_coupling_eV": 5.34, "r²SCAN_gap_with_the_coupling_eV": 5.34, "valence_top_at": "zone-boundary point k = (1, 0, 0)", "conduction_bottom_at": "Γ", "valence_spin_splitting_meV": 0, "valence_spin_splitting_coefficient_α_eV_Å": 0, "conduction_spin_splitting_meV": 0, "conduction_spin_splitting_coefficient_α_eV_Å": 0}, "structure": {"cell": {"a": 7.977, "b": 5.092, "c": 7.735, "beta": 95.08}, "sites": [["Ba", "2a", 0, 0, 0], ["Ge", "2c", 0, 0, 0.5], ["P", "4i", 0.3695, 0, 0.696], ["O", "4i", 0.2292, 0, 0.5492], ["O", "4i", 0.3175, 0, 0.8795], ["O", "8j", 0.0188, 0.253, 0.3243]], "relaxed_in": "r²SCAN", "starting_structure": "a measured one from the Crystallography Open Database"}, "ground_state": {"method": "r²SCAN", "program": "dft", "energy_above_hull_meV_per_atom": 0, "magnetic_order": "none"}, "notes_on_the_results": {"notes": ["Without the coupling, neither edge is a threefold level that lies clear of the other bands, so no split-off energy is given."]}, "run_times": {"this_property": ["r²SCAN+SOC single point with band energies (12 atoms, 64 k-points, with a search for the band edges): 65 s on 16 vCPUs (AMD EPYC)."]}}